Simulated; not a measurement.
{"formula": "Fe3Co", "space_group": "I4/mmm", "property": "surface energy and work function", "of": {"face": "(1 0 1)", "termination": "half a plane of Fe, with Fe at 0.47 Å, Fe at 0.95 Å and Co at 1.42 Å beneath it as cut"}, "method": {"name": "r²SCAN on a slab", "program": "dft", "known_error": "In our r²SCAN tests on four faces of Fe and Ni, work functions were 0.25 to 1.0 eV too low, and Fe's mean surface energy matched measurement; other magnets' are untested."}, "notes": ["The slab was started in the crystal's magnetic order, and no other was tried at the face.", "The surface stress is rough: in our test on one face of a metal, it went from 0.8 to 1.9 N/m with the mesh and the thickness.", "The moments are sizes, for each element's outermost atoms, however deep those lie. Each is within a sphere whose radius is about 0.4 of its atom's shortest bond, so a change in that bond at the face changes the value by that alone.", "The cut leaves half of one plane on each side, and a face that ends in a whole plane can have very different values.", "The cut breaks 49.6 Fe–Fe (2.45 to 2.84 Å) and 33.1 Fe–Co (2.45 to 2.84 Å) bonds per nm², for the two new faces together.", "The slab is bare and stoichiometric. A learned potential (PET-OMat) chose its cut and starting positions, from which r²SCAN relaxed it. A reconstruction may have been missed, and no other thickness was tried.", "The remaining notes are on the crystal's structure and ground state.", "r²SCAN puts the magnetic metals Cr, Fe and Co too low in energy beside many of their compounds, so one that has been made can seem unstable, most of all where that element is among its competing phases.", "r²SCAN can give a metal moments that are too large, or that the real one lacks, and can choose the wrong order."], "caution": "The crystal's structure or ground state is in some doubt; see the notes after the results.", "values": {"surface_energy_J_per_m2": 2.84, "work_function_eV": 4.06, "tensile_surface_stress_averaged_over_directions_N_per_m": 1.6, "outer_atoms_move_out_from_slab_middle_A": {"Fe": -0.17}, "moment_within_spheres_of_topmost_atoms_μB": {"Fe": 3.1, "Co": 1.93}, "their_moment_within_spheres_in_the_crystal_μB": {"Fe": 2.86, "Co": 1.95}}, "structure": {"cell": {"a": 4.018, "c": 11.35}, "sites": [["Fe", "4c", 0, 0.5, 0], ["Fe", "4d", 0, 0.5, 0.25], ["Fe", "4e", 0, 0, 0.1237], ["Co", "4e", 0, 0, 0.3742]], "relaxed_in": "r²SCAN", "starting_structure": "a calculated one from the Alexandria database", "slab": {"atoms": 48, "thickness_A": 11.4, "surface_cell": {"a": 4.02, "b": 12.04, "gamma": 90.0}}}, "ground_state": {"method": "r²SCAN", "program": "dft", "energy_above_hull_meV_per_atom": 11, "magnetic_order": "ferromagnetic"}, "notes_on_the_results": {"notes": ["Another cut of this face gives 2.82 J/m², as the mean of its two sides.", "Another cut of this face gives 2.83 J/m², as the mean of its two sides.", "The remaining notes are on the crystal's structure and ground state.", "Another structure of this formula, one from the Materials Project in space group P4/mmm, lies 6 meV per atom below the crystal."]}, "run_times": {"this_property": ["The learned potential PET-OMat, first guess at the structure, which DFT may not use (8 atoms): 9 s on 4 vCPUs (AMD EPYC).", "The learned potential PET-OMat, screening and relaxations of candidate slabs, 3 runs (at most 96 atoms): from 34 s (1 face) to 2.3 min (14 faces) on 16 vCPUs (AMD EPYC), summing to 3.8 min.", "r²SCAN relaxation in a fixed cell, 5 runs (spin-polarised, cell with vacuum): from 83 s (16 atoms, 81 k-points, 5 steps) to 4.4 min (48 atoms, 36 k-points, 5 steps) on 16 vCPUs, summing to 14 min.", "r²SCAN single point, 9 runs (spin-polarised): from 58 s (8 atoms, 2,352 k-points) to 5.0 min (48 atoms, 70 k-points, cell with vacuum) on 16 vCPUs (Intel Xeon), summing to 22 min.", "Together these used 11 vCPU-hours.", "These runs were for 5 cuts of its faces together."]}}